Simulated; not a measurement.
{"formula": "C14H14N4O6", "space_group": "P-1", "property": "refractive index and optical absorption", "method": {"name": "r²SCAN+rVV10 by independent particles, moved to HSE06's gap, without excitons, local fields, phonons or spin–orbit coupling", "program": "dft", "known_error": "In our tests on three crystals of molecules or rare-gas atoms the refractive index was 6 to 9% too high, partly because their relaxed cells are denser than the measured ones."}, "notes": ["Local fields, which are strong in a molecule or a molecular ion, would lower the index most along its bonds, and can halve the birefringence, though they hardly changed a carbonate's.", "The onsets rest on HSE06's gap, which is too narrow in such crystals, and leave out excitons, which lower a real edge and so take back much of that error, or reverse it. In our two tests, that gap lay 0.3 and 0.4 eV above the measured edge of absorption.", "Coordinates of k are in the reciprocal axes of the conventional cell.", "The remaining notes are on the crystal's structure and ground state.", "In a crystal of molecules, the gap in r²SCAN+rVV10 was typically 35 to 45% narrower than by G₀W₀ in our tests."], "structure": {"cell": {"a": 3.599, "b": 7.382, "c": 12.347, "alpha": 97.88, "beta": 88.76, "gamma": 93.96}, "sites": [["C", "2i", 0.0182, 0.3283, 0.2745], ["C", "2i", 0.0136, 0.3281, 0.7858], ["C", "2i", 0.1232, 0.5296, 0.1441], ["C", "2i", 0.1221, 0.5346, 0.6518], ["C", "2i", 0.1405, 0.3603, 0.6824], ["C", "2i", 0.2852, 0.2094, 0.6019], ["C", "2i", 0.4587, 0.0576, 0.9536], ["H", "2i", 0.0428, 0.1901, 0.2917], ["H", "2i", 0.0137, 0.1956, 0.8134], ["H", "2i", 0.2388, 0.2619, 0.1154], ["H", "2i", 0.2324, 0.5459, 0.0637], ["H", "2i", 0.2175, 0.5638, 0.5719], ["H", "2i", 0.4154, 0.0583, 0.7249], ["H", "2i", 0.5011, 0.0402, 0.4108], ["O", "2i", 0.2955, 0.2259, 0.5032], ["O", "2i", 0.3459, 0.2141, 0.9834], ["O", "2i", 0.4892, 0.0151, 0.1431], ["N", "2i", 0.1337, 0.3636, 0.1753], ["N", "2i", 0.3935, 0.0636, 0.6425]], "relaxed_in": "r²SCAN+rVV10", "starting_structure": "a measured one, of the deuterated compound, from the Crystallography Open Database"}, "values": {"refractive_index_at_long_wavelengths": 1.78, "electronic_permittivity": 3.18, "refractive_index_at_589_nm": 1.83, "refractive_index_at_589_nm_by_polarisation": {"at 23° from a": 1.53, "at 36° from b": 1.95, "at 25° from c": 1.98}, "birefringence_at_long_wavelengths": 0.397, "birefringence_at_589_nm": 0.446, "abbe_number": 19, "onset_of_direct_absorption_at_1_per_μm_eV": 3.25, "onset_above_band_gap_eV": 0.04, "onset_of_direct_absorption_at_10_per_μm_eV": 3.44, "direct_absorption_at_589_nm_per_μm": 0, "efficiency_of_an_ideal_solar_cell_0.5_μm_thick_by_direct_absorption_percent": 2.3}, "ground_state": {"method": "r²SCAN+rVV10", "program": "dft", "energy_above_hull_meV_per_atom": 181, "magnetic_order": "none"}, "notes_on_the_results": {"notes": ["Every transition is moved up by 1.14 eV, which makes the least direct gap 3.25 eV, as in HSE06. The band gap in HSE06 is 3.21 eV, and without phonons nothing is absorbed between the two.", "The transition across r²SCAN+rVV10's least direct gap, at the zone-boundary point k = (0.5, −0.5, 0), is weak: its Kane energy 2|p|²/m is 0.28 eV, as a mean over polarisations. The first transition at that point whose mean Kane energy is 1 eV or more lies 2.75 eV higher.", "Some polarisation reaches 1 per μm at 3.25 eV, and at 3.46 eV all of them do, a spread of 0.20 eV. The first polarisation lies at 41° from c and the last nearly perpendicular to the bc plane, 90° apart.", "Up to 10 eV, the mean ε₂, smoothed by 0.1 eV, has 6 peaks, of which the lowest in energy and the most prominent are 1.0 at 3.5 eV, 6.8 at 6.3 eV, 2.9 at 7.6 eV and 1.8 at 9.3 eV."]}, "run_times": {"this_property": ["HSE06 single point with band energies (38 atoms, 30 k-points, bands at 6 k-points): 44 s on 16 vCPUs (Intel Xeon).", "r²SCAN+rVV10 single point with independent-particle optics (38 atoms, 56 k-points, 28-point k-mesh for the optics, 148 bands, k·p interpolation between the k-points): 44 s on 16 vCPUs (Intel Xeon).", "r²SCAN+rVV10 single point with independent-particle optics (38 atoms, 56 k-points, 1 k-point for the optics, 48 empty bands): 26 s on 16 vCPUs (Intel Xeon).", "Together these used 30 vCPU-minutes."]}}